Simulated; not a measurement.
{"formula": "CaO", "space_group": "P6_3/mmc", "property": "band gap under pressure", "method": {"name": "r²SCAN, from cells of slightly less and more volume with the shape and atoms relaxed, at 0 K", "program": "dft", "known_error": "In our tests of r²SCAN on nine mostly stiff crystals without moments, the gap's dE/d ln V was on average 1.0 eV from the measured one and its dE/dP 7 meV per GPa, though a soft crystal's error per GPa can be many times that."}, "notes": ["The remaining notes are on the crystal's structure and ground state.", "The gap in r²SCAN is typically 20 to 30% too narrow, by our tests."], "caution": "Some of these results are doubtful; see the notes after them.", "values": {"gap_slope_with_pressure_meV_per_GPa": 1.5, "gap_slope_with_log_volume_eV": -0.17, "least_direct_gap_slope_with_log_volume_eV": -0.15, "hydrostatic_bulk_modulus_GPa": 115}, "measured": ["Measured on CaO (Fm-3m): bulk modulus 111 GPa (300 K).", "Measured on CaO (lime, Fm-3m): bulk modulus 114.7 GPa (single crystal, 298 K, adiabatic).", "Measured on CaO (halite, Fm-3m): bulk modulus 111 GPa (static compression)."], "structure": {"cell": {"a": 3.358, "c": 45.159}, "sites": [["Ca", "2a", 0, 0, 0], ["Ca", "2c", "1/3", "2/3", 0.25], ["Ca", "4e", 0, 0, 0.1256], ["Ca", "4f", "1/3", "2/3", 0.0628], ["Ca", "4f", "1/3", "2/3", 0.6872], ["O", "4e", 0, 0, 0.218], ["O", "4f", "1/3", "2/3", 0.1564], ["O", "4f", "1/3", "2/3", 0.5308], ["O", "4f", "1/3", "2/3", 0.5948]], "relaxed_in": "r²SCAN", "starting_structure": "a guess, made by putting other elements into another crystal's structure, and relaxing or resizing it with learned potentials"}, "ground_state": {"method": "r²SCAN", "program": "dft", "energy_above_hull_meV_per_atom": 54, "band_gap_eV": 3.98, "magnetic_order": "none"}, "notes_on_the_results": {"notes": ["With 2% less and more volume (steps of 0.02 in ln V), and the shape and atoms relaxed, the pressure changes by +2.40 and −2.20 GPa, which is a bulk modulus of 115 GPa. Each 1% of volume changes a by 0.35% and c by 0.30%.", "The r²SCAN gap changes by +2 meV when squeezed and by −4 meV when stretched, so dE/d ln V is −0.17 eV and dE/dP is 1.5 meV per GPa.", "The least direct gap changes by +2 meV when squeezed and by −4 meV when stretched, so its dE/d ln V is −0.15 eV and its dE/dP is 1.3 meV per GPa.", "A slope of under 1 eV in the volume is within the method's error, so even its sign is unsure.", "The remaining notes are on the crystal's structure and ground state.", "The crystal's relaxation began in space group Cmcm with 32 atoms in the primitive cell, and ended within 0.03 Å of the higher symmetry of space group P6_3/mmc.", "The crystal lies 54 meV per atom above another structure of this formula, a measured one (COD 9006712) in space group Fm-3m."]}, "run_times": {"this_property": ["r²SCAN relaxation in a fixed cell, 6 runs (32 atoms, 121 k-points): from 11 s (1 step) to 35 s (3 steps) on 16 vCPUs (AMD EPYC), summing to 2.3 min.", "r²SCAN single point with band energies, 3 runs (32 atoms, 49 k-points, bands at 42 k-points): 21 s each on 16 vCPUs (AMD EPYC), summing to 63 s.", "Together these used 54 vCPU-minutes."]}}